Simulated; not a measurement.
{"formula": "CeMg2Ni9", "space_group": "R-3m", "property": "magnetic ground state among collinear orders", "method": {"name": "r²SCAN", "program": "dft", "known_error": "On compounds of Ce, Yb and the actinides in our tests, it told rightly whether a magnet has a net moment or is an antiferromagnet in 29 of 41, and gave moments to 30 of 43 that have no magnetic order."}, "notes": ["The moments are spins alone, and a site's is that within a sphere whose radius is about 0.4 of its atom's shortest bond.", "A label such as Ni1 counts that element's sites, in the structure's order.", "Moments that are too large can reverse the polarisation's sign, as they do in iron.", "r²SCAN leaves the 4f electron of trivalent Ce at the Fermi level, which can make an insulator a metal. A partly filled 4f shell has several states in r²SCAN, and a calculation can end in one that is up to 0.1 eV per atom above the lowest.", "In our tests r²SCAN made most magnetic metals' net moments too large, a few by over half. A weak moment can be several times too large, and even a large one may not be real.", "The moment on Ce is the spin alone, without the orbital moment, which opposes the spin and is usually larger."], "caution": "Some of these results are doubtful; see the notes after them.", "values": {"magnetic_order": "ferrimagnetic", "kind_of_order_is_decided_in_this_method": true, "net_moment_μB_per_formula_unit": 2.51, "magnetisation_T": 0.19, "site_moments_μB": {"Ce": -0.4, "Ni1": 0.31, "Ni2": 0.35, "Ni3": 0.41}, "spin_polarisation_at_fermi_level_percent": -55, "list_of_orders": [{"order": "the ground state's order (spins opposed in none of the Ni3–Ni3 pairs at 3.98 Å and all of the Ce–Ni2 pairs at 2.78 Å)", "energy_meV_per_magnetic_atom": 0}, {"order": "spins opposed in all of the Ni3–Ni3 pairs at 3.98 Å (no moment on Ce and 0.3 μB on only 7/9 of the Ni)", "energy_meV_per_magnetic_atom": 9.1}, {"order": "no moments", "energy_meV_per_magnetic_atom": 14.0}]}, "structure": {"cell": {"a": 4.812, "c": 23.494}, "sites": [["Ce", "3a", 0, 0, 0], ["Mg", "6c", 0, 0, 0.1447], ["Ni", "3b", 0, 0, 0.5], ["Ni", "6c", 0, 0, 0.3341], ["Ni", "18h", 0.1651, 0.8349, 0.2486]], "relaxed_in": "r²SCAN", "starting_structure": "a calculated one from the Materials Project"}, "ground_state": {"method": "r²SCAN", "program": "dft", "energy_above_hull_meV_per_atom": 0}, "notes_on_the_results": {"notes": ["By their coarse meshes of k-points, the list's energies can be several meV off.", "The polarisation is averaged over about 0.1 eV, and is negative since it favours the minority spin.", "Spins are parallel out to 2.43 Å, and opposed in all of the Ce–Ni2 pairs at 2.78 Å and in none of the Ni2–Ni2 pairs at 2.78 Å. DFT often gives a metal weak moments that the real one lacks, so this one's may not be real.", "This is the lowest state found from 80 collinear starts. The list's distances and energies, per Ce or Ni atom, are from rougher runs with fewer k-points, on the structure relaxed from parallel spins. Some spins of a parallel start turned over by themselves, so there is no relaxed parallel state to compare with."]}}